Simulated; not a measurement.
{"formula": "Pr2Si2O7", "space_group": "P2_1/c", "property": "orbital make-up of the electronic states", "method": {"name": "r²SCAN, with Löwdin's projections of the states", "program": "our DFT code", "known_error": "In our tests on 61 crystals, our DFT code and VASP agreed within 0.05 eV on a centre and 1 point on a share nine times in ten, but another choice of orbitals often changes a share by 10 to 60% of itself, and typically moves a centre by 0.1 eV, or by 0.3 for an early metal's d and 0.7 for a metal's p."}, "notes": ["Our DFT code projects the states on free atoms' orbitals, made orthogonal by Löwdin's method, and our own script averages over energy, so counts and shares are approximate.", "A shell's centre is the mean energy of the middle 80% of its filled states, over all its element's atoms, and its marks are the means around their 10% and 90% points. Its count includes its share of the bonds, so a formally empty shell has one too.", "What a shell has below the lowest energy that is counted, as in the 2s bands of N, O and F, is left out, so its count can be short.", "Energies are from the valence-band top, and states are counted down to −12 eV. A shell may have gaps between its marks, so its centre is a mean and needn't be a level. Weight in a distant band can pull a mark far out, and the centre too.", "The shares of the highest filled and the lowest empty state are means over any states that are degenerate with them. Those within 0.3 eV can differ, since a flatter band nearby can outweigh that state.", "The rest of the states lies in shells that aren't named, such as most elements' outer s, or in no orbital, as between the atoms. At the lowest empty state it is so large that the named shells are a poor description. Most metals' empty p shells aren't projected on, so their neighbours' counts and shares take in part of that weight.", "The d shell of Pr is wide enough to take in part of the neighbours' states, so its weight in the filled states can be too high.", "The remaining notes are on the crystal's structure and ground state.", "Pr is calculated as trivalent, with its 4f electrons held in the core, so their moment and levels are left out. Its PAW file is pslibrary's, regenerated with an added f projector that was set by agreement with VASP.", "Pr's filled 4f level can really lie above the anions' bands, and narrow the gap greatly.", "The gap in r²SCAN is usually too narrow, unless a real 4f level lies inside it."], "caution": "The crystal's structure or ground state is in some doubt; see the notes after the results.", "structure": {"cell": {"a": 5.425, "b": 8.727, "c": 14.139, "beta": 112.29}, "sites": [["Pr", "4e", 0.0188, 0.1894, 0.2681], ["Pr", "4e", 0.3478, 0.1066, 0.5893], ["Si", "4e", 0.2982, 0.7452, 0.0268], ["Si", "4e", 0.407, 0.5055, 0.6793], ["O", "4e", 0.0752, 0.6538, 0.0565], ["O", "4e", 0.2415, 0.7369, 0.9067], ["O", "4e", 0.2433, 0.5862, 0.7409], ["O", "4e", 0.2761, 0.0277, 0.7519], ["O", "4e", 0.3195, 0.1717, 0.1729], ["O", "4e", 0.3344, 0.5789, 0.5663], ["O", "4e", 0.4258, 0.1442, 0.4201]], "relaxed_in": "r²SCAN", "starting_structure": "a measured one from the Crystallography Open Database"}, "values": {"filled_shells": {"Pr 5d": {"electrons_per_atom": 1.1, "centre_eV": -2.39, "lower_mark_eV": -4.4, "upper_mark_eV": -0.7}, "Si 3p": {"electrons_per_atom": 0.9, "centre_eV": -3.61, "lower_mark_eV": -5.4, "upper_mark_eV": -2.0}, "O 2p": {"electrons_per_atom": 5.0, "centre_eV": -1.97, "lower_mark_eV": -4.6, "upper_mark_eV": -0.3}}, "shares_within_0.3_eV_of_the_valence_band_top_percent": {"O 2p": 95, "Pr 5d": 2, "the rest": 2}, "shares_within_0.3_eV_of_the_conduction_band_bottom_percent": {"Pr 5d": 82, "O 2p": 9, "Si 3p": 1, "the rest": 8}, "shares_of_the_highest_filled_state_percent": {"O 2p": 96, "Pr 5d": 2, "the rest": 2}, "shares_of_the_lowest_empty_state_percent": {"Pr 5d": 32, "O 2p": 5, "Si 3p": 1, "the rest": 62}}, "ground_state": {"method": "r²SCAN", "program": "our DFT code", "energy_above_hull_meV_per_atom": 0, "magnetic_order_without_4f_moments": "none"}, "notes_on_the_results": {"notes": ["The remaining notes are on the crystal's structure and ground state.", "Only estimates put some other structures of this formula higher, so one may still be lower. They rest partly on a stored DFT result in VASP's r²SCAN, shifted by a fit to the scale of our DFT code's r²SCAN, and partly on a structure that a learned potential relaxed, and DFT didn't."]}, "run_times": {"this_property": ["Our DFT code, r²SCAN single point with density of states (44 atoms, 45 k-points, 350-point k-mesh for the density of states): 2.2 min on 16 vCPUs (AMD EPYC)."]}}